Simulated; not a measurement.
{"formula": "TeSe2", "space_group": "P1", "property": "dielectric response", "method": {"name": "r²SCAN perturbation theory for the field, and r²SCAN+rVV10 finite displacements for the vibrations, at 0 K", "program": "dft", "known_error": "In our tests against measurements, in r²SCAN, electronic permittivities of main-group and closed-shell compounds were typically 4% too high (65 crystals), and static ones from 20 to 40 were 16% off (20, mostly measured at room temperature)."}, "notes": ["In our tests on crystals that have gaps under 1.5 eV and no Pb or Bi, the electronic permittivity was up to 40% off.", "The indices and the reflectance, at normal incidence, hold well below the gap and above the vibrations, and the polarisability is by Clausius and Mossotti's relation. A single permittivity is a mean over directions, and the single index and the reflectance follow from the mean electronic permittivity. The principal indices are listed lowest first, and the birefringence is their spread.", "Tensors have x along a and y in the plane of a and b, and a Born tensor is that of the atom at its site's listed position, with a row for each direction of the field. An element's sites are numbered in the structure's order.", "The listed frequencies are harmonic, at Γ and transverse, with each degenerate set given once. Stability away from Γ wasn't calculated.", "The static permittivity is for a cell that keeps its shape, so it leaves out any part from a piezoelectric strain.", "The values leave out spin–orbit coupling.", "The remaining notes are on the crystal's structure and ground state.", "Without spin–orbit coupling, a narrow gap in r²SCAN+rVV10 of a compound of Sb, Te, Hg or Tl can be too wide as well as too narrow."], "caution": "Some of these results are doubtful; see the notes after them.", "values": {"static_permittivity": 20.6, "electronic_permittivity": 16.1, "ionic_permittivity": 4.53, "refractive_index": 4.01, "principal_refractive_indices": [3.701, 3.758, 4.516], "birefringence": 0.815, "reflectance_below_the_gap": 0.361, "electronic_polarisability_Å3_per_formula_unit": 17.4, "static_permittivity_tensor": [[20.4, 2.7, 0.5], [2.7, 24.5, 1.0], [0.5, 1.0, 17.0]], "electronic_permittivity_tensor": [[13.9, 1.1, 0.1], [1.1, 20.1, 0.7], [0.1, 0.7, 14.2]], "born_charges_e": [{"site": "Te1", "mean": 1.21, "tensor": [[3.73, 0.65, -0.52], [1.06, 1.38, -2.28], [-0.37, -1.25, -1.47]]}, {"site": "Te2", "mean": 0.25, "tensor": [[-1.08, -0.72, 1.39], [-1.16, 0.52, 1.83], [1.3, 0.72, 1.3]]}, {"site": "Se1", "mean": -1.61, "tensor": [[-2.21, 0.02, -0.46], [0.11, -2.01, 0.34], [-0.79, 0.42, -0.61]]}, {"site": "Se2", "mean": -0.39, "tensor": [[0.31, -0.3, -0.14], [-0.27, -0.39, -0.83], [-0.2, -0.1, -1.08]]}, {"site": "Se3", "mean": 0.3, "tensor": [[-0.45, -0.66, 0.99], [-1.18, 0.19, 0.37], [0.9, 0.19, 1.17]]}, {"site": "Se4", "mean": 0.23, "tensor": [[-0.31, 1.0, -1.25], [1.43, 0.31, 0.57], [-0.84, 0.02, 0.69]]}], "infrared_active_frequencies_cm-1": [43, 51, 57, 79, 99, 108, 114, 131, 133, 159, 179, 180, 191, 193, 222], "permittivity_that_each_adds": [0.25, 0.23, 0.14, 0.05, 1.34, 0.87, 0.64, 0.34, 0.26, 0.02, 0.25, 0.02, 0.09, 0.02, 0.01], "other_optical_frequencies_cm-1": [], "highest_polar_longitudinal_frequency_cm-1": 222}, "structure": {"cell": {"a": 4.347, "b": 5.297, "c": 7.586, "alpha": 90.43, "beta": 90.72, "gamma": 90.34}, "sites": [["Te", "1a", 0, 0, 0], ["Te", "1a", 0.4134, 0.6482, 0.1375], ["Se", "1a", 0.3912, 0.3296, 0.8771], ["Se", "1a", 0.5907, 0.9794, 0.5094], ["Se", "1a", 0.9226, 0.6515, 0.6199], ["Se", "1a", 0.9254, 0.3112, 0.4011]], "relaxed_in": "r²SCAN+rVV10", "starting_structure": "a calculated one from the Alexandria database"}, "ground_state": {"method": "r²SCAN+rVV10", "program": "dft", "energy_above_hull_meV_per_atom": 21, "magnetic_order": "none"}, "notes_on_the_results": {"notes": ["The least direct gap is only 0.72 eV in r²SCAN+rVV10, whose gaps are usually too narrow, so the electronic permittivity and the figures that grow with it may be too large. In our tests r²SCAN's ε∞ was 7% above measurement in GaAs, but 29% in Cu₂O, whose band edge has d states.", "Of the 4.53 that the ions add to the mean permittivity, 1.34 comes from the vibration at 99 cm⁻¹ (kinetic energy 58% Se and 42% Te), 0.87 from that at 108 cm⁻¹ (77% Te and 23% Se) and 0.64 from that at 114 cm⁻¹ (71% Se and 29% Te). The lowest vibration that adds 0.1 or more is at 43 cm⁻¹ (67% Se and 33% Te), and adds 0.25. The polar vibrations' mean frequency, weighted by what each adds and taken over inverse squares, is 88 cm⁻¹.", "The lowest optical vibration's kinetic energy is 67% Se and 33% Te, and the highest one's 97% Se.", "The remaining notes are on the crystal's structure and ground state.", "The crystal lies 21 meV per atom above another structure of this formula, one from the Materials Project in space group C2."]}, "run_times": {"this_property": ["r²SCAN+rVV10 finite-difference Γ-point phonons with their ground state (6 atoms, 224 k-points): 5.7 min on 16 vCPUs (Intel Xeon).", "r²SCAN DFPT permittivity and Born charges with their ground state (6 atoms, 224 k-points, 630-point k-mesh for the density and further k-points of its own for the field's response): 2.1 min on 16 vCPUs (Intel Xeon).", "Together these used 2.1 vCPU-hours."]}}